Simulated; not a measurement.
{"formula": "Hg3Se2S", "space_group": "Cc", "property": "Seebeck coefficient against doping and temperature", "of": {"carriers": "holes"}, "method": {"name": "Boltzmann equation at a constant relaxation time, on HSE06's bands with spin–orbit coupling, as our own script fitted them to its levels and r²SCAN's", "program": "The DFT code and BoltzTraP2 26.3.1", "known_error": "In our tests on five undoped semimetals at 300 K, it had the wrong sign in two, and missed the measured coefficients by 8 to 79 μV/K, while it gave another, Fe₂VAl, a false gap of about 1 eV. In later tests with the DFT code on ScAs and WSi₂, whose bands overlap by over 1 eV, it had the right signs, and missed their small coefficients by up to 7 μV/K. In our tests on 16 doped crystals with gaps under 1 eV in r²SCAN, it missed 66 measured coefficients by 20 μV/K in the median, and nine in ten by under 70."}, "notes": ["BoltzTraP2 interpolated the bands from 402 k-points that symmetry leaves distinct, and misses further points near the edges by about 3 meV.", "The undoped values hang on the gap, and the coefficient above all on the assumption that electrons and holes have the same relaxation time.", "Each mass is that of one parabolic band with as many holes and the same conductivity or Seebeck coefficient. Those are of the holes alone, and count the undoped crystal's own among them.", "The values without an axis are for grains of all orientations side by side. In so low a symmetry the axes are the conductivity's principal ones, which are found anew at each doping and temperature.", "While one sign of carrier conducts, the coefficient depends on how the relaxation time changes with energy, and not on its length. The second set of values has scattering in proportion to the density of states, which in doped crystals missed measurements by more, nearly always falling short, and sometimes had the wrong sign.", "Doping only moves the Fermi level in the static crystal's bands, which is crude at 10²¹ per cm³. Phonon drag and polarons are left out, and whether the crystal can be so doped or so heated isn't calculated."], "caution": "Some of these results are doubtful; see the notes after them.", "structure": {"cell": {"a": 7.42, "b": 12.857, "c": 7.419, "beta": 109.44}, "sites": [["Hg", "4a", 0, 0.0778, 0], ["Hg", "4a", 0.0017, 0.2431, 0.5148], ["Hg", "4a", 0.0131, 0.4165, 0.0179], ["Se", "4a", 0.3795, 0.0848, 0.1369], ["Se", "4a", 0.3805, 0.2529, 0.6354], ["S", "4a", 0.3791, 0.4192, 0.1351]], "relaxed_in": "r²SCAN+rVV10", "starting_structure": "a calculated one from the Alexandria database"}, "values": {"net_doping_per_cm3": [1e+18, 1e+19, 1e+20, 1e+21], "seebeck_coefficient_microvolt_per_K": {"300 K": [-40, 189, 122, 43], "600 K": [-49, 70, 197, 80], "900 K": [-47, 12, 220, 110]}, "seebeck_coefficient_with_scattering_by_density_of_states_microvolt_per_K": {"300 K": [-76, -152, -10, 21], "600 K": [-45, -82, -156, 33], "900 K": [-33, -51, -130, 6]}, "seebeck_coefficient_by_axis_microvolt_per_K": {"best conducting": {"300 K": [-32, 185, 117, 42], "600 K": [-45, 74, 192, 78], "900 K": [-45, 15, 216, 107]}, "second": {"300 K": [-47, 192, 125, 43], "600 K": [-53, 64, 200, 80], "900 K": [-48, 9, 222, 115]}, "third": {"300 K": [-42, 189, 125, 44], "600 K": [-51, 71, 200, 83], "900 K": [-49, 11, 222, 108]}}, "conductivity_over_relaxation_time_1e18_per_ohm_m_s": {"300 K": [0.44, 0.56, 4.4, 40], "600 K": [1.4, 1.2, 4.4, 39], "900 K": [2.5, 2.3, 4.6, 38]}, "conductivity_over_relaxation_time_by_axis_1e18_per_ohm_m_s": {"best conducting": {"300 K": [0.48, 0.65, 4.9, 41], "600 K": [1.4, 1.3, 4.8, 40], "900 K": [2.6, 2.3, 4.9, 39]}, "second": {"300 K": [0.42, 0.52, 4.3, 40], "600 K": [1.3, 1.1, 4.3, 39], "900 K": [2.5, 2.2, 4.5, 38]}, "third": {"300 K": [0.41, 0.51, 4.2, 39], "600 K": [1.3, 1.1, 4.2, 39], "900 K": [2.5, 2.2, 4.5, 37]}}, "undoped_seebeck_coefficient_microvolt_per_K": {"300 K": -72, "600 K": -59, "900 K": -52}, "undoped_seebeck_coefficient_with_scattering_by_density_of_states_microvolt_per_K": {"300 K": -58, "600 K": -40, "900 K": -31}, "undoped_seebeck_coefficient_by_axis_microvolt_per_K": {"best conducting": {"300 K": -65, "600 K": -56, "900 K": -51}, "second": {"300 K": -77, "600 K": -62, "900 K": -53}, "third": {"300 K": -74, "600 K": -61, "900 K": -54}}, "undoped_conductivity_over_relaxation_time_1e18_per_ohm_m_s": {"300 K": 0.53, "600 K": 1.4, "900 K": 2.6}, "undoped_conductivity_over_relaxation_time_by_axis_1e18_per_ohm_m_s": {"best conducting": {"300 K": 0.58, "600 K": 1.5, "900 K": 2.7}, "second": {"300 K": 0.51, "600 K": 1.4, "900 K": 2.6}, "third": {"300 K": 0.5, "600 K": 1.4, "900 K": 2.5}}, "undoped_carriers_of_each_sign_per_cm3": {"300 K": 7.8e+17, "600 K": 3e+18, "900 K": 7.1e+18}, "fermi_level_below_the_valence_band_top_eV": {"300 K": [-0.06, -0.01, 0.08, 0.31], "600 K": [-0.14, -0.08, 0.05, 0.3], "900 K": [-0.21, -0.16, 0.0, 0.28]}, "conductivity_mass_in_electron_masses": {"300 K": [0.63, 0.63, 0.64, 0.7], "600 K": [0.65, 0.65, 0.65, 0.72], "900 K": [0.67, 0.67, 0.68, 0.74]}, "seebeck_mass_in_electron_masses": {"300 K": [0.91, 0.93, 1.0, 1.4], "600 K": [1.1, 1.1, 1.1, 1.4], "900 K": [1.2, 1.2, 1.2, 1.4]}, "highest_power_factor_over_relaxation_time_1e10_W_per_m_K2_s": {"300 K": 7.7, "600 K": 26, "900 K": 47}, "doping_at_that_power_factor_per_cm3": {"300 K": 5e+20, "600 K": 7e+20, "900 K": 8e+20}, "seebeck_coefficient_at_that_power_factor_microvolt_per_K": {"300 K": 60, "600 K": 99, "900 K": 126}, "with_a_coefficient_of_at_least_100_microvolt_per_K": {"highest_power_factor_over_relaxation_time_1e10_W_per_m_K2_s": {"300 K": 6.7, "600 K": 26}, "doping_at_that_power_factor_per_cm3": {"300 K": 1e+20, "600 K": 6e+20}, "seebeck_coefficient_at_that_power_factor_microvolt_per_K": {"300 K": 102, "600 K": 101}}, "gap_of_these_bands_eV": 0.0}, "ground_state": {"method": "r²SCAN+rVV10", "program": "dft", "energy_above_hull_meV_per_atom": 32, "magnetic_order": "none"}, "notes_on_the_results": {"notes": ["The bands are r²SCAN's, corrected by a fit to HSE06's own levels at 62 k-points. Near the edges the fit misses a point that is left out of it by about 20 meV, on average.", "The bands have next to no gap or overlap, against next to no gap or overlap in r²SCAN with spin–orbit coupling. A narrow gap or an overlap can change much with the method, and these results with it. HSE06 was made self-consistent on a thin k-mesh, which can widen a narrow gap by about 0.05 eV.", "Within 0.3 eV of their top, the valence bands have maxima at a point near k = (0, 0.07, 0) (one valley), at a point near k = (0, 0.13, 0) (one valley, in one spin–orbit branch, 0.17 eV lower), at Γ (one valley, in one spin–orbit branch, 0.18 eV lower) and at Γ (one valley, 0.29 eV lower). Here k is in the reciprocal axes of the conventional cell. Near the valence band's top the fit misses one of HSE06's own levels by 49 meV, so a valley there may be only the fit's, and the holes' masses and coefficients may be well off. Valleys with a barrier of under 15 meV between them count as one. Where the coupling parts the spins, a valley that is named for a point may lie beside it.", "If the real crystal has a gap, even HSE06 may leave it too narrow or closed, since the structure was relaxed without one, which can move the bonds that set it.", "The undoped crystal's own electrons and holes change the coefficient by 10 μV/K or more up to 10¹⁹ per cm³ at 300 K, up to 10²⁰ at 600 K and up to 10²⁰ at 900 K, and the second set's often at heavier doping and lower temperature too. Those values, of which some even have their sign reversed, hang on the gap, and on giving electrons and holes the same relaxation time.", "The highest power factor is sought among the dopings of 10¹⁷ to 10²¹ per cm³ that give the coefficient the carriers' own sign, and leave the Fermi level within 0.5 eV of the gap. At 300 and 600 K its coefficient is under 100 μV/K in size, so the carriers' own conduction of heat would leave a poor thermoelectric.", "The remaining notes are on the crystal's structure and ground state.", "The ground state's bands, in r²SCAN+rVV10, touch or overlap only slightly, and that functional can close a real gap."]}, "run_times": {"this_property": ["r²SCAN single point (12 atoms, 3×3×3 k-mesh): 15 s on 4 vCPUs (AMD EPYC).", "r²SCAN single point (12 atoms, 288 k-points): 30 s on 16 vCPUs (AMD EPYC).", "r²SCAN single point with band energies, 2 runs (12 atoms, 135 k-points): 19 s (bands at 5 k-points) and 37 s (bands at 211 k-points) on 16 vCPUs (AMD EPYC).", "r²SCAN+SOC single point with band energies, 9 runs (12 atoms, 180 k-points): from 72 s (bands at 8 k-points) to 2.4 min (bands at 75 k-points) on 16 vCPUs (AMD EPYC), summing to 14 min.", "Gaussian-process model of a hybrid's correction to the bands, 5 runs: 2 to 4 s each on 4 vCPUs (AMD EPYC), summing to 17 s.", "HSE06+SOC single point with band energies, 9 runs (12 atoms, 18 k-points, bands at 6 k-points, light settings): 1.7 to 2.1 min each on 32 vCPUs (AMD EPYC), summing to 17 min.", "BoltzTraP2, band interpolation and Boltzmann transport (12 atoms, 12 bands, 402 irreducible k-points): 32 s on 4 vCPUs (AMD EPYC).", "BoltzTraP2, band interpolation and search for valleys (12 atoms, 12 bands, 402 irreducible k-points): 26 s on 4 vCPUs (AMD EPYC).", "Together these used 13 vCPU-hours."]}}